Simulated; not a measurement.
{"formula": "Ni3Rh3Ga2", "space_group": "Pmmm", "property": "magnetic moments under pressure", "method": {"name": "r²SCAN, from cells of slightly less and more volume with the shape and atoms relaxed, at 0 K", "program": "dft", "known_error": "In our tests of r²SCAN on three strongly magnetic metals, the net moment's fall with pressure was within 12% of the measured one in two of them, but three times too small in YFe₂, and in 29 crystals whose d ln m/d ln V was 1 or more, another meta-GGA found no magnetic order in half, and typically differed by a factor of two in the rest."}, "notes": ["The remaining notes are on the crystal's structure and ground state.", "r²SCAN can give a metal moments that are too large, or that the real one lacks, and can choose the wrong order."], "caution": "The crystal's structure or ground state is in some doubt; see the notes after the results.", "structure": {"cell": {"a": 4.106, "b": 4.153, "c": 5.896}, "sites": [["Ni", "1a", 0, 0, 0], ["Ni", "2s", 0.5, 0, 0.2413], ["Rh", "1c", 0, 0, 0.5], ["Rh", "1f", 0.5, 0.5, 0], ["Rh", "1h", 0.5, 0.5, 0.5], ["Ga", "2r", 0, 0.5, 0.2466]], "relaxed_in": "r²SCAN", "starting_structure": "a calculated one from the Alexandria database"}, "values": {"log_moment_slope_with_log_volume": 2.2, "hydrostatic_bulk_modulus_GPa": 207}, "ground_state": {"method": "r²SCAN", "program": "dft", "energy_above_hull_meV_per_atom": 83, "magnetic_order": "antiferromagnetic", "kind_of_order_is_decided_in_this_method": false}, "notes_on_the_results": {"notes": ["With 2% less and more volume (steps of 0.02 in ln V), and the shape and atoms relaxed, in the same magnetic order, the pressure changes by +4.35 and −3.95 GPa, which is a bulk modulus of 207 GPa. Each 1% of volume changes a by 0.29%, b by 0.38% and c by 0.33%.", "The integral of the spin density's size, which is 0.37 μB per atom, changes by −4.72% when squeezed and by +4.08% when stretched, so d ln m/d ln V is 2.20.", "The remaining notes are on the crystal's structure and ground state.", "The magnetic order is undecided, since the lowest states are too close to rank with confidence."]}, "run_times": {"this_property": ["r²SCAN relaxation in a fixed cell, 8 runs (16 atoms, 420 k-points, spin-polarised): from 49 s to 1.7 min (both of those: 2 steps) on 16 vCPUs (Intel Xeon), summing to 9.8 min."]}}